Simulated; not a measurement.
{"formula": "La11Mn3C18", "space_group": "R-3", "property": "electric field gradients and quadrupole couplings", "method": {"name": "r²SCAN", "program": "dft", "known_error": "In our tests on 74 crystals, 83 quadrupole couplings of various elements lay typically 10% from the measured ones, and within 25% four times in five, though small ones can be far off."}, "notes": ["The gradients are for atoms at rest. Vzz is the tensor's principal value of largest size. A coupling is the size of eQVzz/h, for the isotope's tabulated quadrupole moment Q (Stone, IAEA, INDC(NDS)-0833, 2021). A site's number counts its element's sites in the structure's order.", "The remaining notes are on the crystal's structure and ground state.", "In an intermetallic compound, boride, carbide or silicide of a transition metal, the gap in r²SCAN can be too wide as well as too narrow."], "values": {"sites": {"La1": {"Vzz_1e21_V_per_m2": 7.71, "asymmetry": 0.0, "isotope": "139La", "quadrupole_coupling_size_MHz": 38.4, "highest_NQR_line_MHz": 8.23}, "La2": {"Vzz_1e21_V_per_m2": 5.69, "asymmetry": 0.0, "isotope": "139La", "quadrupole_coupling_size_MHz": 28.3, "highest_NQR_line_MHz": 6.07}, "La3": {"Vzz_1e21_V_per_m2": 17.6, "asymmetry": 0.11, "isotope": "139La", "quadrupole_coupling_size_MHz": 87.7, "highest_NQR_line_MHz": 18.8}, "La4": {"Vzz_1e21_V_per_m2": 13.4, "asymmetry": 0.17, "isotope": "139La", "quadrupole_coupling_size_MHz": 66.9, "highest_NQR_line_MHz": 14.3}, "La5": {"Vzz_1e21_V_per_m2": 7.46, "asymmetry": 0.42, "isotope": "139La", "quadrupole_coupling_size_MHz": 37.1, "highest_NQR_line_MHz": 7.82}, "Mn": {"Vzz_1e21_V_per_m2": 8.19, "asymmetry": 0.36, "Vzz_axis": "along c", "isotope": "55Mn", "quadrupole_coupling_size_MHz": 65.4, "highest_NQR_line_MHz": 19.1}, "C1": {"Vzz_1e21_V_per_m2": -4.43, "asymmetry": 0.26}, "C2": {"Vzz_1e21_V_per_m2": -4.29, "asymmetry": 0.1}, "C3": {"Vzz_1e21_V_per_m2": -4.3, "asymmetry": 0.25}, "C4": {"Vzz_1e21_V_per_m2": -2.99, "asymmetry": 0.62}, "C5": {"Vzz_1e21_V_per_m2": -3.25, "asymmetry": 0.73}, "C6": {"Vzz_1e21_V_per_m2": -3.32, "asymmetry": 0.71}}}, "structure": {"cell": {"a": 15.227, "c": 15.966}, "sites": [["La", "6c", 0, 0, 0.1348], ["La", "6c", 0, 0, 0.3615], ["La", "18f", 0.0843, 0.2417, 0.419], ["La", "18f", 0.0889, 0.5151, 0.7474], ["La", "18f", 0.0899, 0.2421, 0.7512], ["Mn", "18f", 0.0039, 0.3285, 0.2498], ["C", "18f", 0.0434, 0.2477, 0.5849], ["C", "18f", 0.0471, 0.2387, 0.2492], ["C", "18f", 0.0486, 0.2532, 0.9164], ["C", "18f", 0.0661, 0.1611, 0.2489], ["C", "18f", 0.0823, 0.1873, 0.9163], ["C", "18f", 0.0841, 0.1877, 0.5849]], "relaxed_in": "r²SCAN", "starting_structure": "a measured one from the Crystallography Open Database"}, "ground_state": {"method": "r²SCAN", "program": "dft", "energy_above_hull_meV_per_atom": 0, "magnetic_order": "none"}, "notes_on_the_results": {"notes": ["By Löwdin's projections, Mn's d orbitals hold 5.84 electrons, and dxy + dx²−y² − (dxz + dyz)/2 − dz² is −0.34, with z along the axis of Vzz. These counts move charge from anions to cations, so they compare only between sites with like neighbours, and to about 0.03 electron. A positive imbalance makes Vzz more positive, but uneven p orbitals, which aren't counted, often outweigh it."]}, "run_times": {"this_property": ["r²SCAN single point with electric field gradients (64 atoms, 54 k-points): 37 s on 16 vCPUs (AMD EPYC).", "r²SCAN single point (64 atoms, 54 k-points): 59 s on 16 vCPUs (AMD EPYC).", "Together these used 26 vCPU-minutes."]}}